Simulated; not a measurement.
{"formula": "Na3VB6O13", "space_group": "P2_12_12_1", "property": "an insulator's quasiparticle gap, with spin–orbit coupling", "method": {"name": "G₀W₀ with spin–orbit coupling, starting from the crystal as relaxed in r²SCAN", "program": "dft", "run_in": "G₀W₀ from r²SCAN", "as_run": ["G₀W₀ from r²SCAN, by the DFT code, on the structure that r²SCAN relaxed in the DFT code, with the screening's full dependence on frequency and without phonons."], "in_general": "One step of many-body perturbation theory corrects the band edges, usually r²SCAN's. With elements beyond Ni, each then moves as spin–orbit coupling moves it in r²SCAN. Excitons and phonons are left out. On 23 heavy-atom crystals it missed measured gaps by 0.2 eV on average and 0.9 at worst, mostly too wide. Beyond those, CsF's was 0.8 too narrow. Those tests extrapolated the basis, where this calculation takes the DFT code's correction for it, and their errors needn't hold where compact d or f levels form a band edge. The DFT code calculates the quasiparticle levels, and r²SCAN's with and without the coupling. Our own scripts extrapolate the first in k-points, apply the DFT code's correction for the incomplete basis, interpolate them onto the crystal's denser bands, and add the coupling's effect.", "caveats": ["No parameter was fitted to measurement, but r²SCAN is G₀W₀'s usual start here because it came nearest to measured gaps in tests, which may have included this crystal."]}, "notes": ["G₀W₀ from r²SCAN, by the DFT code, on the structure that r²SCAN relaxed in the DFT code, with the screening's full dependence on frequency and without phonons."], "caution": "Some of these results are doubtful; see the notes after them.", "structure": {"cell": {"a": 7.657, "b": 10.181, "c": 12.463}, "sites": [["Na", "4a", 0.1306, 0.0046, 0.0196], ["Na", "4a", 0.2326, 0.291, 0.2638], ["Na", "4a", 0.243, 0.7261, 0.2621], ["V", "4a", 0.0502, 0.989, 0.7466], ["B", "4a", 0.0327, 0.6299, 0.0778], ["B", "4a", 0.033, 0.3707, 0.0767], ["B", "4a", 0.094, 0.0014, 0.2741], ["B", "4a", 0.1972, 0.2739, 0.5056], ["B", "4a", 0.1997, 0.7261, 0.5047], ["B", "4a", 0.2258, 0.5015, 0.9424], ["O", "4a", 0.0259, 0.8439, 0.8027], ["O", "4a", 0.0293, 0.1174, 0.3111], ["O", "4a", 0.0436, 0.0992, 0.8432], ["O", "4a", 0.0353, 0.8846, 0.3138], ["O", "4a", 0.1066, 0.8395, 0.497], ["O", "4a", 0.1117, 0.5003, 0.0414], ["O", "4a", 0.1138, 0.1574, 0.4916], ["O", "4a", 0.122, 0.5169, 0.8442], ["O", "4a", 0.1561, 0.3856, 0.4484], ["O", "4a", 0.1663, 0.7285, 0.0761], ["O", "4a", 0.1696, 0.2737, 0.0794], ["O", "4a", 0.1746, 0.6207, 0.4372], ["O", "4a", 0.2243, 0.0013, 0.1978]], "relaxed_in": "r²SCAN", "starting_structure": "a measured one from the Crystallography Open Database"}, "values": {"band_gap_by_G₀W₀_in_eV": 6.45, "least_direct_gap_by_G₀W₀_in_eV": 6.45, "excess_of_the_least_direct_gap_over_the_band_gap_by_G₀W₀_in_eV": 0}, "notes_on_the_results": {"notes": ["Band gap by G₀W₀: 6.45 eV, direct, at Γ. Other k-points, in another valley or along a flat band, lie so near an edge in energy that whether the gap is direct is too close to tell. Taken at face value, the valence band is 0.03 eV lower at the zone-boundary point k = (0.5, 0, 0) than at Γ, and the conduction band is about as high at the zone-boundary point k = (0, 0, 0.5) as at Γ. Here k is in the reciprocal axes of the conventional cell. No atom is heavy enough for spin–orbit coupling to matter, so it wasn't calculated.", "In r²SCAN, G₀W₀'s two edge states lie 3.85 eV apart. With bare exact exchange in place of r²SCAN's exchange and correlation they would lie 16.4 eV apart, so screening takes back 9.9 eV. The quasiparticles' weights Z are 0.77 at the top and 0.77 at the bottom.", "Convergence: 8 k-points, with the screening and the empty bands cut off at 100 eV, give an unconverged 6.80 eV between the final edge states. Extrapolating the mesh, from 4 and 8 points, changes that by −0.01 eV. The DFT code's own correction for the incomplete basis, taken from two further runs on that finer mesh, one without it and one with it and with the program's own choice of bands and screening cutoff, changes those states' separation by −0.34 eV. The numerical error is about ±0.25 eV, mostly from the basis. That error's share from the basis isn't measured for this crystal, but is taken as 40% of the correction, and at least 0.25 eV.", "The compact d levels of V converge very slowly with the basis in GW, so where they form a band edge, the gap rests on the DFT code's correction for that basis, and may be off by a few tenths of an eV. But its accuracy isn't established for V, where the error may be larger."], "on_the_method": {"caveats": ["The compact d levels of V converge very slowly with the basis in GW, so where they form a band edge, the gap rests on the DFT code's correction for that basis, and may be off by a few tenths of an eV. But its accuracy isn't established for V, where the error may be larger.", "The numerical error is about ±0.25 eV, mostly from the basis. That error's share from the basis isn't measured for this crystal, but is taken as 40% of the correction, and at least 0.25 eV."], "uncertainty_of_the_calculation": {"band gap": "0.25 eV"}}}, "run_times": {"this_calculation": ["G₀W₀@r²SCAN quasiparticle energies with their ground state, 2 runs (92 atoms, 2,478 bands, 100 eV screening cutoff): 3.0 min (4 k-points) and 5.7 min (8 k-points) on 60 vCPUs (AMD EPYC).", "G₀W₀@r²SCAN quasiparticle energies without the basis correction, with their ground state (92 atoms, 8 k-points, 2,478 bands, 100 eV screening cutoff): 5.8 min on 60 vCPUs (Intel Xeon).", "G₀W₀@r²SCAN quasiparticle energies with the basis correction, with their ground state (92 atoms, 8 k-points, 1,518 bands, 101 eV screening cutoff): 6.7 min on 60 vCPUs (Intel Xeon).", "r²SCAN single point with band energies (92 atoms, 12 k-points, bands at 2 k-points): 89 s on 16 vCPUs (Intel Xeon).", "Together these used 22 vCPU-hours."]}}